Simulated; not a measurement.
{"material": "amorphous SiO₂/largely crystalline HfO₂ with an oxide layer of 50% Rb and 50% Zr", "family": "dipole layers between amorphous silica and largely crystalline hafnia", "design": {"dopant": "Rb", "codopant": "Zr", "share": 50}, "added_cations_1e14_per_cm2": {"Rb": 3.63, "Zr": 3.63}, "method": "Learned potentials made this structure. NEP89 quenched the two films, and PET-MAD relaxed them, and then, with every mass set to 25 u, melted the middle of the stack at 5000 K, held it at 3200 K for 4.5 ps, cooled it to 1400 K in 9 ps and then to 100 K, and relaxed it. r²SCAN at 500 eV (PAW, Γ point, dipole correction) then relaxed it for up to 12 steps, towards 0.12 eV/Å. Atoms tagged 0 stayed where the potentials put them, and those tagged 2 moved as one body. The undoped stacks' and crystalline oxides' values were calculated beforehand in the DFT code, with the same PAW files. A threshold shift is the vacuum step of a blank, which is the same stack with a layer of HfO₂, less this stack's.", "check_against_measurements": "This method missed its check: for six elements, differences between mean shifts were 0.32 V off, where 0.25 was allowed and predicting no change gives 0.44. That supports a large change's direction, and not its size. The other quantities are unchecked. No measured shift was compared for Rb. No measured shift was compared for Zr.", "limits": "There is no silicon channel, gate metal or fixed charge, and the layer was put at the interface by hand. The potentials have no explicit long-range electrostatics. PET-MAD's energies favour large dipoles more than r²SCAN's do, so it probably exaggerates differences between layers. The slab's free faces can set its gap. The melt's height is fixed by an assumed volume for each oxide, which the added thickness mostly repeats.", "note": "This is one small glass. Its step scatters from glass to glass by 0.6 to 1.2 V, depending on the layer, so only the mean of many is a prediction. A state's shares are as the DFT code divides it among the atoms, and another division would give other shares.", "zero_of_the_shifts": "The blank only adds HfO₂ to HfO₂, which should shift nothing, yet its vacuum step lies 0.26 ± 0.05 V from that of the stack with no layer, for an unknown cause. So the zero of these shifts is unsure by about that much, and those from the blank were mostly more negative than the measured ones.", "threshold_shift_of_all_cells_V": {"mean": -1.13, "standard_error": 0.084, "cells": 127, "mean_from_the_stack_with_no_layer": -0.869}, "r2SCAN": {"vacuum_step_hafnia_less_silica_eV": -0.823, "slab_gap_eV": 3.899, "highest_filled_state_shares": {"O": 0.94, "Si": 0.04, "Hf": 0.0, "Rb": 0.01, "Zr": 0.0}, "lowest_empty_state_shares": {"O": 0.39, "Si": 0.01, "Hf": 0.21, "Rb": 0.01, "Zr": 0.38}, "threshold_shift_V": -0.142, "largest_force_left_eV_per_angstrom": 0.113, "dopants": {"Rb": {"effective_coordination_number": 7.22, "oxygen_bond_angstrom": 2.997, "share_of_its_oxygens_on_Si": 0.71, "share_of_its_oxygens_on_Hf": 0.43}, "Zr": {"effective_coordination_number": 5.97, "oxygen_bond_angstrom": 2.109, "share_of_its_oxygens_on_Si": 0.25, "share_of_its_oxygens_on_Hf": 0.8}}, "Si_O_Si_bridges": 43, "oxygens_on_one_Si": 11, "O_O_bonds": 0}, "HSE06_on_that_structure": {"vacuum_step_hafnia_less_silica_eV": -0.931, "slab_gap_eV": 5.025}, "structure_from_the_learned_potentials": {"cell_angstrom": [10.5, 10.5, 29.0], "elements": "O Si Si Si O O O Si O O O O O O O Si O O Si Si O O Si O O Si O O Si O Si O Si O Si O O O Si O O O O O Si Si O O O Si O O O O Si O O Si O O O O O Si O Si O Si Si Si O O O O Hf O O O Hf Hf O Hf O Hf Hf O O Hf O O O O Hf O O O O Hf Hf O O O Hf O O Hf O O O O Hf O Hf Hf O O Hf Hf Hf O O O O O O O O O Hf O O Hf Hf Hf Hf O O O O Hf O O O O O O O O Rb Rb O O O Zr Zr O Zr Rb O Rb O Zr", "tags": "000101011001010100111011011100010111100000010000100101010111101011000101121212111112222212121112122222221121222112121211212212111121221211222111111111111111111111", "positions_angstrom": [[7.743, 0.365, 5.483], [9.655, 6.299, 8.102], [7.18, 1.645, 6.358], [7.104, 8.938, 11.274], [1.966, 5.513, 5.685], [2.432, 3.269, 9.599], [10.245, 7.582, 7.317], [2.018, 9.423, 10.202], [3.278, 8.62, 10.811], [6.762, 8.245, 5.289], [7.498, 1.3, 7.936], [2.334, 0.505, 10.6], [8.402, 5.485, 7.451], [6.821, 1.522, 14.267], [0.429, 5.288, 8.024], [10.098, 9.556, 13.695], [3.124, 0.401, 6.71], [3.268, 7.054, 7.448], [2.0, 8.438, 14.949], [2.051, 6.475, 12.661], [5.713, 8.06, 11.413], [9.973, 4.476, 5.732], [4.31, 7.374, 10.931], [6.088, 9.461, 14.69], [5.882, 6.712, 7.276], [6.202, 5.879, 16.413], [7.082, 10.067, 12.432], [7.106, 9.96, 10.001], [1.796, 0.036, 7.58], [5.55, 1.588, 6.159], [4.544, 6.226, 8.034], [9.966, 8.234, 12.808], [3.195, 3.532, 8.126], [9.626, 6.648, 9.692], [0.514, 1.934, 12.769], [0.177, 0.316, 12.867], [6.865, 4.363, 16.231], [1.057, 1.199, 8.474], [6.973, 10.341, 8.485], [4.412, 6.795, 5.149], [4.245, 4.676, 7.652], [9.366, 8.758, 5.298], [4.045, 2.17, 8.235], [3.496, 6.333, 11.866], [7.913, 9.271, 5.878], [8.308, 4.665, 6.054], [7.144, 5.593, 5.25], [2.264, 9.379, 8.625], [2.121, 5.408, 13.88], [2.872, 6.86, 5.87], [5.365, 10.351, 8.127], [4.67, 6.527, 9.596], [7.734, 9.245, 7.527], [0.558, 8.829, 10.54], [6.051, 6.814, 5.664], [0.6, 2.249, 11.105], [7.751, 3.126, 6.028], [7.189, 10.439, 14.014], [0.558, 9.182, 14.974], [3.11, 2.294, 18.126], [2.157, 7.915, 13.416], [1.903, 3.441, 7.114], [8.355, 7.97, 11.135], [0.908, 4.65, 6.591], [0.711, 6.429, 11.701], [10.054, 7.633, 11.149], [0.64, 10.018, 6.608], [0.274, 8.526, 6.117], [4.538, 0.976, 7.277], [1.627, 1.849, 9.914], [1.712, 7.989, 5.48], [8.712, 10.047, 14.437], [8.421, 5.73, 18.277], [2.157, 5.768, 22.029], [9.802, 2.239, 19.779], [10.13, 2.273, 21.823], [3.339, 9.263, 15.177], [2.158, 9.269, 22.032], [4.514, 2.302, 19.666], [1.887, 3.974, 18.448], [6.584, 0.641, 16.685], [9.877, 5.769, 19.75], [3.429, 7.502, 19.758], [3.623, 9.268, 23.43], [6.288, 0.525, 22.328], [7.403, 2.276, 22.03], [4.875, 5.774, 21.846], [6.288, 7.522, 22.328], [8.772, 0.476, 20.01], [4.918, 0.522, 23.802], [4.302, 1.105, 15.7], [7.733, 4.025, 23.846], [9.922, 9.253, 19.724], [5.722, 2.634, 18.051], [3.424, 4.053, 19.917], [7.4, 9.274, 22.033], [1.626, 0.828, 16.405], [3.623, 2.267, 23.43], [8.88, 2.273, 23.41], [10.172, 7.523, 23.777], [7.732, 0.526, 23.845], [10.128, 5.772, 21.823], [3.622, 5.768, 23.428], [4.875, 9.273, 21.846], [0.803, 7.505, 20.139], [1.932, 0.522, 18.359], [2.475, 7.517, 23.846], [8.444, 9.266, 18.192], [2.475, 4.018, 23.846], [4.918, 7.519, 23.803], [1.043, 0.518, 22.311], [1.751, 3.908, 16.302], [1.933, 7.499, 18.312], [1.043, 4.018, 22.308], [3.479, 0.506, 19.859], [2.475, 0.517, 23.851], [3.072, 5.37, 15.656], [8.88, 5.772, 23.41], [2.577, 2.205, 15.451], [5.983, 4.073, 20.178], [10.173, 4.02, 23.778], [8.779, 7.531, 19.985], [10.17, 0.522, 23.778], [4.918, 4.021, 23.804], [3.189, 5.656, 17.881], [4.876, 2.275, 21.847], [0.777, 0.491, 20.142], [6.003, 7.492, 20.134], [4.54, 9.261, 19.702], [3.326, 9.329, 17.939], [2.158, 2.266, 22.032], [7.36, 7.54, 18.495], [1.042, 7.519, 22.308], [8.879, 9.272, 23.41], [7.301, 0.415, 18.544], [7.402, 5.773, 22.031], [0.684, 5.802, 18.204], [8.739, 3.995, 20.045], [7.733, 7.522, 23.845], [6.288, 4.024, 22.329], [10.128, 9.272, 21.823], [4.202, 3.605, 15.396], [0.764, 9.202, 18.196], [5.879, 9.154, 18.153], [5.983, 0.55, 20.082], [1.971, 2.032, 13.568], [1.974, 7.232, 16.089], [4.887, 6.223, 15.578], [8.966, 4.034, 11.012], [9.743, 5.916, 15.27], [7.208, 7.128, 16.433], [5.865, 5.788, 18.088], [0.58, 2.313, 18.288], [5.867, 2.43, 15.876], [4.943, 9.747, 16.274], [8.287, 2.238, 18.248], [4.53, 5.761, 19.684], [9.564, 1.807, 15.84], [0.752, 4.057, 20.182], [4.111, 0.094, 12.746], [9.927, 2.901, 13.358], [7.29, 4.021, 18.595]]}, "structure_after_r2SCAN": {"cell_angstrom": [10.5, 10.5, 29.0], "elements": "O Si Si Si O O O Si O O O O O O O Si O O Si Si O O Si O O Si O O Si O Si O Si O Si O O O Si O O O O O Si Si O O O Si O O O O Si O O Si O O O O O Si O Si O Si Si Si O O O O Hf O O O Hf Hf O Hf O Hf Hf O O Hf O O O O Hf O O O O Hf Hf O O O Hf O O Hf O O O O Hf O Hf Hf O O Hf Hf Hf O O O O O O O O O Hf O O Hf Hf Hf Hf O O O O Hf O O O O O O O O Rb Rb O O O Zr Zr O Zr Rb O Rb O Zr", "tags": "000101011001010100111011011100010111100000010000100101010111101011000101121212111112222212121112122222221121222112121211212212111121221211222111111111111111111111", "positions_angstrom": [[7.743, 0.365, 5.483], [9.655, 6.299, 8.102], [7.18, 1.645, 6.358], [7.065, 8.919, 11.27], [1.966, 5.513, 5.685], [2.436, 3.27, 9.596], [10.245, 7.582, 7.317], [1.992, 9.445, 10.199], [3.252, 8.642, 10.809], [6.762, 8.245, 5.289], [7.498, 1.3, 7.936], [2.307, 0.526, 10.595], [8.402, 5.485, 7.451], [6.715, 1.532, 14.213], [0.429, 5.288, 8.024], [10.02, 9.632, 13.68], [3.124, 0.401, 6.71], [3.268, 7.054, 7.448], [1.924, 8.489, 14.899], [1.981, 6.495, 12.643], [5.674, 8.044, 11.406], [9.973, 4.476, 5.732], [4.263, 7.382, 10.928], [6.011, 9.472, 14.669], [5.882, 6.712, 7.276], [6.092, 5.921, 16.358], [7.045, 10.051, 12.421], [7.103, 9.944, 9.996], [1.796, 0.036, 7.58], [5.55, 1.588, 6.159], [4.544, 6.226, 8.034], [9.907, 8.324, 12.772], [3.195, 3.532, 8.126], [9.619, 6.695, 9.668], [0.466, 2.001, 12.737], [0.066, 0.402, 12.849], [6.757, 4.408, 16.174], [1.057, 1.199, 8.474], [6.973, 10.341, 8.485], [4.412, 6.795, 5.149], [4.245, 4.676, 7.652], [9.366, 8.758, 5.298], [4.045, 2.17, 8.235], [3.426, 6.346, 11.847], [7.913, 9.271, 5.878], [8.308, 4.665, 6.054], [7.144, 5.593, 5.25], [2.264, 9.379, 8.625], [2.032, 5.426, 13.854], [2.872, 6.86, 5.87], [5.365, 10.351, 8.127], [4.636, 6.524, 9.598], [7.734, 9.245, 7.527], [0.523, 8.872, 10.519], [6.051, 6.814, 5.664], [0.559, 2.285, 11.073], [7.751, 3.126, 6.028], [7.112, 10.449, 14.001], [0.493, 9.242, 14.933], [2.991, 2.328, 18.06], [2.077, 7.94, 13.377], [1.903, 3.441, 7.114], [8.303, 7.932, 11.136], [0.908, 4.65, 6.591], [0.63, 6.47, 11.699], [10.012, 7.686, 11.141], [0.64, 10.018, 6.608], [0.274, 8.526, 6.117], [4.538, 0.976, 7.277], [1.601, 1.866, 9.91], [1.712, 7.989, 5.48], [8.639, 10.097, 14.442], [8.295, 5.764, 18.219], [1.997, 5.807, 21.964], [9.659, 2.28, 19.713], [9.97, 2.312, 21.757], [3.258, 9.319, 15.105], [1.998, 9.308, 21.966], [4.38, 2.341, 19.596], [1.757, 4.006, 18.393], [6.455, 0.689, 16.639], [9.74, 5.804, 19.68], [3.288, 7.544, 19.698], [3.464, 9.306, 23.364], [6.128, 0.563, 22.262], [7.243, 2.315, 21.964], [4.716, 5.813, 21.78], [6.128, 7.561, 22.262], [8.625, 0.515, 19.96], [4.759, 0.56, 23.736], [4.205, 1.149, 15.622], [7.574, 4.063, 23.781], [9.784, 9.292, 19.655], [5.592, 2.686, 17.982], [3.28, 4.088, 19.857], [7.241, 9.313, 21.967], [1.502, 0.877, 16.342], [3.464, 2.306, 23.364], [8.72, 2.312, 23.345], [10.013, 7.562, 23.711], [7.572, 0.564, 23.78], [9.969, 5.811, 21.757], [3.463, 5.807, 23.362], [4.715, 9.312, 21.781], [0.659, 7.541, 20.07], [1.798, 0.559, 18.296], [2.316, 7.556, 23.78], [8.32, 9.306, 18.133], [2.316, 4.057, 23.78], [4.759, 7.558, 23.737], [0.884, 0.557, 22.245], [1.638, 3.942, 16.258], [1.805, 7.538, 18.258], [0.884, 4.056, 22.242], [3.337, 0.543, 19.798], [2.315, 0.556, 23.785], [2.968, 5.404, 15.635], [8.72, 5.81, 23.344], [2.482, 2.241, 15.408], [5.836, 4.113, 20.113], [10.014, 4.058, 23.713], [8.637, 7.569, 19.927], [10.011, 0.561, 23.712], [4.759, 4.06, 23.738], [3.074, 5.694, 17.833], [4.716, 2.313, 21.781], [0.628, 0.53, 20.073], [5.855, 7.524, 20.069], [4.402, 9.301, 19.641], [3.21, 9.372, 17.87], [1.998, 2.305, 21.966], [7.227, 7.583, 18.446], [0.883, 7.558, 22.242], [8.72, 9.311, 23.344], [7.175, 0.45, 18.494], [7.243, 5.812, 21.965], [0.557, 5.841, 18.132], [8.587, 4.032, 19.995], [7.574, 7.561, 23.779], [6.128, 4.062, 22.263], [9.969, 9.311, 21.757], [4.09, 3.652, 15.356], [0.64, 9.235, 18.137], [5.761, 9.199, 18.107], [5.839, 0.596, 20.016], [1.934, 2.062, 13.505], [1.882, 7.285, 16.036], [4.777, 6.256, 15.519], [9.03, 4.26, 11.139], [9.64, 6.025, 15.278], [7.092, 7.174, 16.388], [5.738, 5.825, 18.022], [0.454, 2.35, 18.231], [5.761, 2.479, 15.815], [4.843, 9.795, 16.226], [8.159, 2.278, 18.183], [4.392, 5.796, 19.621], [9.461, 1.951, 15.766], [0.602, 4.096, 20.112], [4.101, 0.206, 12.691], [9.924, 3.008, 13.338], [7.155, 4.059, 18.54]]}, "run_times": ["melt and quench of 2 cells with the learned potential PET-MAD, 64 runs (162 atoms): 2,123 to 4,220 s each on 4 vCPUs (AMD EPYC, Intel Xeon).", "r²SCAN relaxation, 127 runs (162 atoms): 100 to 1,238 s each on 16 vCPUs (AMD EPYC, Intel Xeon).", "HSE06 single point, 4 runs (162 atoms): 411 to 592 s each on 16 vCPUs (AMD EPYC)."]}